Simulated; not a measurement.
{"formula": "C24H22N4O6", "space_group": "P-1", "property": "band gap under pressure", "method": {"name": "r²SCAN+rVV10, from cells of slightly less and more volume with the shape and atoms relaxed, at 0 K", "program": "dft", "known_error": "In our tests of r²SCAN on nine mostly stiff crystals without moments, the gap's dE/d ln V was on average 1.0 eV from the measured one and its dE/dP 7 meV per GPa, though a soft crystal's error per GPa can be many times that."}, "notes": ["Its molecules, chains or layers are only weakly bound to one another, so the modulus, and any slope per GPa, is rough.", "The remaining notes are on the crystal's structure and ground state.", "In a crystal of molecules, the gap in r²SCAN+rVV10 was typically 35 to 45% narrower than by G₀W₀ in our tests."], "caution": "Some of these results are doubtful; see the notes after them.", "structure": {"cell": {"a": 5.559, "b": 9.122, "c": 10.744, "alpha": 67.89, "beta": 84.58, "gamma": 86.18}, "sites": [["C", "2i", 0.0079, 0.0358, 0.05], ["C", "2i", 0.1577, 0.9107, 0.7544], ["C", "2i", 0.1719, 0.9824, 0.8451], ["C", "2i", 0.2049, 0.1253, 0.0468], ["C", "2i", 0.2134, 0.1972, 0.138], ["C", "2i", 0.256, 0.342, 0.5576], ["C", "2i", 0.2714, 0.4019, 0.657], ["C", "2i", 0.3378, 0.7274, 0.2959], ["C", "2i", 0.3508, 0.7881, 0.3952], ["C", "2i", 0.4453, 0.2468, 0.5301], ["C", "2i", 0.475, 0.3688, 0.7318], ["C", "2i", 0.4959, 0.4261, 0.8422], ["H", "2i", 0.0966, 0.3668, 0.5012], ["H", "2i", 0.1199, 0.4728, 0.6776], ["H", "2i", 0.1805, 0.7525, 0.2381], ["H", "2i", 0.2063, 0.5831, 0.7873], ["H", "2i", 0.204, 0.8599, 0.4191], ["H", "2i", 0.2914, 0.9177, 0.6724], ["H", "2i", 0.3277, 0.0536, 0.8309], ["H", "2i", 0.2815, 0.2202, 0.3893], ["H", "2i", 0.3559, 0.1436, 0.972], ["H", "2i", 0.358, 0.271, 0.1376], ["H", "2i", 0.3283, 0.5661, 0.9379], ["O", "2i", 0.0342, 0.256, 0.3176], ["O", "2i", 0.3424, 0.6292, 0.0779], ["O", "2i", 0.4364, 0.1866, 0.4347], ["N", "2i", 0.0316, 0.1809, 0.2349], ["N", "2i", 0.3311, 0.5344, 0.8555]], "relaxed_in": "r²SCAN+rVV10", "starting_structure": "a measured one from the Crystallography Open Database"}, "values": {"gap_slope_with_pressure_meV_per_GPa": -42.6, "gap_slope_with_log_volume_eV": 0.55, "least_direct_gap_slope_with_log_volume_eV": 0.43, "hydrostatic_bulk_modulus_GPa": 12.8}, "ground_state": {"method": "r²SCAN+rVV10", "program": "dft", "energy_above_hull_meV_per_atom": 239, "band_gap_eV": 2.01, "magnetic_order": "none"}, "notes_on_the_results": {"notes": ["With 2% less and more volume (steps of 0.02 in ln V), and the shape and atoms relaxed, the pressure changes by +0.28 and −0.24 GPa, which is a bulk modulus of 12.8 GPa. Each 1% of volume changes a by 0.40%, b by 0.56% and c by −0.05%, and the angles too.", "The r²SCAN+rVV10 gap changes by −10 meV when squeezed and by +12 meV when stretched, so dE/d ln V is 0.55 eV and dE/dP is −42.6 meV per GPa.", "The least direct gap changes by −7 meV when squeezed and by +10 meV when stretched, so its dE/d ln V is 0.43 eV and its dE/dP is −33.4 meV per GPa.", "A slope of under 1 eV in the volume is within the method's error, so even its sign is unsure.", "The remaining notes are on the crystal's structure and ground state.", "Its volume ends 7% smaller than in the measured structure from which it began. The calculation leaves out thermal and zero-point expansion."]}, "run_times": {"this_property": ["r²SCAN+rVV10 relaxation in a fixed cell, 11 runs (56 atoms, 84 k-points): from 24 s (1 step) to 3.1 min (9 steps) on 16 vCPUs, summing to 13 min.", "r²SCAN+rVV10 single point with band energies, 3 runs (56 atoms, 24 k-points): from 10 s (bands at 80 k-points) to 28 s (bands at 47 k-points) on 16 vCPUs, summing to 66 s.", "Together these used 3.7 vCPU-hours."]}}